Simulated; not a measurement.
{"formula": "La2YPd2AgIn3", "space_group": "Amm2", "property": "electric field gradients and quadrupole couplings", "method": {"name": "r²SCAN", "program": "our DFT code", "known_error": "In our tests on 74 crystals, 83 quadrupole couplings of various elements lay typically 10% from the measured ones, and within 25% four times in five, though small ones can be far off."}, "notes": ["The gradients are for atoms at rest. Vzz is the tensor's principal value of largest size. A coupling is the size of eQVzz/h, for the isotope's tabulated quadrupole moment Q (Stone, IAEA, INDC(NDS)-0833, 2021). A site's number counts its element's sites in the structure's order.", "Spin–orbit coupling is left out, which can move the gradients at and beside In. In our tests it moved some heavy elements' by next to nothing, and Bi's in Bi₂Se₃ by over half.", "The gradient at Pd is what is left of large parts that cancel. In our repeats of gradients over 0.3 × 10²¹ V/m² that passed our other checks, our DFT code's and VASP's sizes differed by over a quarter at 3 of 36 sites of Pd and 12 of 55 of Pt."], "caution": "Some of these results are doubtful; see the notes after them.", "values": {"sites": {"La": {"Vzz_1e21_V_per_m2": -4.03, "asymmetry": 0.69, "isotope": "139La", "quadrupole_coupling_size_MHz": 20.1, "highest_NQR_line_MHz": 4.09}, "Y": {"Vzz_1e21_V_per_m2": 2.38, "asymmetry": 0.57}, "Pd": {"Vzz_1e21_V_per_m2": 16.4, "asymmetry": 0.1, "isotope": "105Pd", "quadrupole_coupling_size_MHz": 261, "highest_NQR_line_MHz": 78.2}, "Ag": {"Vzz_1e21_V_per_m2": 2.32, "asymmetry": 0.32}, "In1": {"Vzz_1e21_V_per_m2": -9.16, "asymmetry": 0.0, "Vzz_axis": "along b", "isotope": "115In", "quadrupole_coupling_size_MHz": 171, "highest_NQR_line_MHz": 28.5}, "In2": {"Vzz_1e21_V_per_m2": -8.46, "asymmetry": 0.28, "Vzz_axis": "at 88° to its shortest bond (to Ag)", "isotope": "115In", "quadrupole_coupling_size_MHz": 158, "highest_NQR_line_MHz": 26.1}}}, "structure": {"cell": {"a": 4.044, "b": 13.62, "c": 7.813}, "sites": [["La", "4d", 0, 0.2082, 0], ["Y", "2a", 0, 0, 0.378], ["Pd", "4e", 0.5, 0.1637, 0.2918], ["Ag", "2a", 0, 0, 0.7894], ["In", "2b", 0.5, 0, 0.0545], ["In", "4e", 0.5, 0.1252, 0.6584]], "relaxed_in": "r²SCAN", "starting_structure": "a calculated one from the Open Quantum Materials Database"}, "ground_state": {"method": "r²SCAN", "program": "our DFT code", "energy_above_hull_meV_per_atom": 18, "magnetic_order": "none"}, "notes_on_the_results": {"notes": ["By Löwdin's projections, In1's p orbital along the axis of Vzz holds 0.85 electrons, and the two across it 0.77 each on average; In2's p orbital along the axis of Vzz holds 0.89 electrons, and the two across it 0.75 each on average. These counts move charge from anions to cations, so they compare only between sites with like neighbours, and to about 0.03 electron. In our tests an imbalance of under 0.2 electron followed the gradient poorly.", "At La, Y, Pd and Ag, a coarser mesh of k-points may change the gradient by up to a quarter, or by 0.04 × 10²¹ V/m² where it is small."]}, "run_times": {"this_property": ["Our DFT code, r²SCAN single point with electric field gradients, 2 runs (9 atoms): 28 s (864 k-points) and 45 s (1,920 k-points) on 16 vCPUs (AMD EPYC).", "Our DFT code, r²SCAN single point (9 atoms, 420 k-points): 60 s on 4 vCPUs (AMD EPYC).", "Together these used 23 vCPU-minutes."]}}